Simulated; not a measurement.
{"formula": "GaAlO3", "space_group": "R32", "property": "band gap", "method": {"name": "HSE06, without phonons or spin–orbit coupling, but for the values that name the coupling", "program": "dft"}, "notes": ["HSE06's band edges were sought on its k-mesh, at points where the ground state's bands lie at or near their edges, and where its own levels pointed to a narrower gap. So a place that symmetry doesn't fix is usually taken from those bands, and is only rough.", "Coordinates of k are in the reciprocal axes of the conventional cell."], "structure": {"cell": {"a": 4.876, "c": 13.212}, "sites": [["Ga", "6c", 0, 0, 0.1043], ["Al", "6c", 0, 0, 0.3971], ["O", "9d", 0.3165, 0, 0], ["O", "9e", 0.7055, 0, 0.5]], "relaxed_in": "r²SCAN", "starting_structure": "an ordered model of a disordered alloy, made by putting other elements into a structure from the Materials Project or the Crystallography Open Database and relaxing it with the learned potential PET-OMat"}, "values": {"band_gap_eV": 6.03, "gap_type": "indirect", "valence_top_at": "near k = (0.14, 0.14, 0)", "conduction_bottom_at": "Γ", "least_direct_gap_eV": 6.17, "least_direct_gap_at": "Γ", "band_gap_with_spin_orbit_eV": 6.02}, "measured": ["Measured on AlGaO3 (alloy, R-3c): band gap 6.45 eV (film, XPS energy-loss onset)."], "ground_state": {"method": "r²SCAN", "program": "dft", "energy_above_hull_meV_per_atom": 20, "band_gap_eV": 4.96, "magnetic_order": "none"}, "notes_on_the_results": {"notes": ["The gap with spin–orbit coupling is HSE06's, less the 0.01 eV that the coupling takes from the gap in r²SCAN on this structure."], "on_the_method": {"known_error": "In our tests on 19 crystals other than halides to which it gave over 6 eV, HSE06 missed the measured gap, mostly an edge of absorption, by 0.65 eV on average, and was usually too narrow."}}, "run_times": {"this_property": ["HSE06 single point with band energies (10 atoms, 4×4×4 k-mesh, bands at 3 k-points): 12 s on 16 vCPUs (Intel Xeon).", "r²SCAN+SOC single point with band energies (10 atoms, 100 k-points, with a search for the band edges over many further k-points): 10 s on 16 vCPUs (AMD EPYC).", "Together these used 5.9 vCPU-minutes.", "Of these, the runs added for a study of the band edges with spin–orbit coupling (methods run: r²SCAN+SOC) used 2.7 vCPU-minutes.", "A calculation may also rest on runs that weren't added for it."]}}